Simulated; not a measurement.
{"formula": "In4As3P", "space_group": "P-43m", "property": "Seebeck coefficient against doping and temperature", "of": {"carriers": "electrons"}, "method": {"name": "Boltzmann equation at a constant relaxation time, on HSE06's bands with spin–orbit coupling, as our own script fitted them to its levels and r²SCAN's", "program": "The DFT code and BoltzTraP2 26.3.1", "known_error": "In our tests on 16 doped crystals with gaps under 1 eV in r²SCAN, it missed 66 measured coefficients by 20 μV/K in the median, and nine in ten by under 70."}, "notes": ["BoltzTraP2 interpolated the bands from 93 k-points that symmetry leaves distinct, and misses further points near the edges by about 1 meV.", "Each mass is that of one parabolic band with as many electrons and the same conductivity or Seebeck coefficient. Those are of the electrons alone, and count the undoped crystal's own among them.", "While one sign of carrier conducts, the coefficient depends on how the relaxation time changes with energy, and not on its length. The second set of values has scattering in proportion to the density of states, which in doped crystals missed measurements by more, nearly always falling short, and sometimes had the wrong sign.", "The highest power factor is sought among the dopings of 10¹⁷ to 10²¹ per cm³ that give the coefficient the carriers' own sign, and leave the Fermi level within 0.5 eV of the gap.", "Doping only moves the Fermi level in the static crystal's bands, which is crude at 10²¹ per cm³. Phonon drag and polarons are left out, and whether the crystal can be so doped or so heated isn't calculated."], "caution": "Some of these results are doubtful; see the notes after them.", "structure": {"cell": {"a": 6.032}, "sites": [["In", "4e", 0.246, 0.246, 0.246], ["As", "3c", 0, 0.5, 0.5], ["P", "1a", 0, 0, 0]], "relaxed_in": "r²SCAN+rVV10", "starting_structure": "an ordered model of a disordered alloy, made by putting other elements into a structure from the Materials Project or the Crystallography Open Database and relaxing it with the learned potential PET-OMat"}, "values": {"net_doping_per_cm3": [1e+18, 1e+19, 1e+20, 1e+21], "seebeck_coefficient_microvolt_per_K": {"300 K": [-116, -37, null, null], "600 K": [-196, -73, null, null], "900 K": [-240, -108, null, null]}, "seebeck_coefficient_with_scattering_by_density_of_states_microvolt_per_K": {"300 K": [-66, -7, null, null], "600 K": [-130, -19, null, null], "900 K": [-174, -38, null, null]}, "conductivity_over_relaxation_time_1e18_per_ohm_m_s": {"300 K": [0.55, 3.6, null, null], "600 K": [0.49, 3.5, null, null], "900 K": [0.46, 3.3, null, null]}, "undoped_seebeck_coefficient_microvolt_per_K": {"600 K": -369, "900 K": -235}, "undoped_seebeck_coefficient_with_scattering_by_density_of_states_microvolt_per_K": {"600 K": -434, "900 K": -276}, "undoped_conductivity_over_relaxation_time_1e18_per_ohm_m_s": {"600 K": 0.013, "900 K": 0.15}, "undoped_carriers_of_each_sign_per_cm3": {"600 K": 2.3e+16, "900 K": 2.9e+17}, "fermi_level_above_the_conduction_band_bottom_eV": {"300 K": [0.08, 0.29, null, null], "600 K": [0.04, 0.28, null, null], "900 K": [-0.01, 0.26, null, null]}, "conductivity_mass_in_electron_masses": {"300 K": [0.051, 0.078, null, null], "600 K": [0.058, 0.081, null, null], "900 K": [0.066, 0.086, null, null]}, "seebeck_mass_in_electron_masses": {"300 K": [0.043, 0.057, null, null], "600 K": [0.047, 0.058, null, null], "900 K": [0.051, 0.061, null, null]}, "highest_power_factor_over_relaxation_time_1e10_W_per_m_K2_s": {"300 K": 0.74, "600 K": 2.1, "900 K": 3.8}, "doping_at_that_power_factor_per_cm3": {"300 K": 7e+17, "600 K": 3e+18, "900 K": 7e+18}, "seebeck_coefficient_at_that_power_factor_microvolt_per_K": {"300 K": -134, "600 K": -130, "900 K": -127}, "gap_of_these_bands_eV": 0.57}, "ground_state": {"method": "r²SCAN+rVV10", "program": "dft", "energy_above_hull_meV_per_atom": 3, "magnetic_order": "none"}, "notes_on_the_results": {"notes": ["The bands are r²SCAN's, corrected by a fit to HSE06's own levels at 34 k-points. Near the edges the fit misses a point that is left out of it by about 1 meV, on average.", "The bands have a gap of 0.57 eV, against a gap of 0.29 eV in r²SCAN with spin–orbit coupling.", "Within 0.3 eV of their bottom, the conduction bands have minima at Γ (one valley).", "The undoped crystal's own electrons and holes change the coefficient by 10 μV/K or more up to 10¹⁸ per cm³ at 900 K, and the second set's often at heavier doping and lower temperature too. Those values hang on the gap, and on giving electrons and holes the same relaxation time.", "The undoped values hang on the gap, and the coefficient above all on the assumption that electrons and holes have the same relaxation time. At 600 K they hold only for a perfect crystal, since a real one's defects can outnumber so few carriers. At 300 K the gap is too wide for the sums to give them.", "A null Seebeck coefficient at one doping is where the Fermi level would lie over 0.5 eV beyond the gap, which wasn't calculated.", "The remaining notes are on the crystal's structure and ground state.", "In r²SCAN+rVV10, a gap as narrow as this crystal's is often half the real one, or less."]}, "run_times": {"this_property": ["r²SCAN single point, 2 runs (8 atoms): 6 s (54 k-points) and 9 s (256 k-points) on 4 vCPUs (AMD EPYC).", "r²SCAN single point with band energies, 3 runs (8 atoms, 5×5×5 k-mesh): from 6 s (bands at 2 k-points) to 11 s (bands at 36 k-points) on 4 vCPUs (AMD EPYC), summing to 26 s.", "r²SCAN+SOC single point with band energies, 3 runs (8 atoms, 5×5×5 k-mesh): from 10 s (bands at 19 k-points) to 22 s (bands at 57 k-points) on 16 vCPUs (AMD EPYC), summing to 52 s.", "r²SCAN+SOC single point with band energies, 3 runs (8 atoms, 5×5×5 k-mesh): from 15 s (bands at 8 k-points) to 16 s (bands at 4 k-points) on 4 vCPUs (AMD EPYC), summing to 47 s.", "Gaussian-process model of a hybrid's correction to the bands, 3 runs: 2 s each on 4 vCPUs (AMD EPYC), summing to 6 s.", "HSE06+SOC single point with band energies, 2 runs (8 atoms, 3×3×3 k-mesh, light settings): 3.5 min (bands at 12 k-points) and 3.6 min (bands at 18 k-points) on 16 vCPUs (AMD EPYC).", "BoltzTraP2, band interpolation and Boltzmann transport (8 atoms, 18 bands, 93 irreducible k-points): 9 s on 4 vCPUs (AMD EPYC).", "BoltzTraP2, band interpolation and search for valleys (8 atoms, 18 bands, 93 irreducible k-points): 7 s on 4 vCPUs (AMD EPYC).", "Together these used 2.2 vCPU-hours."]}}